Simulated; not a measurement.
{"formula": "HoMn12", "space_group": "I-4m2", "property": "relaxed structure and formation energy", "method": {"name": "r²SCAN", "program": "our DFT code", "known_error": "On magnetic metals in our tests, it missed measured formation enthalpies by 0.08 eV per atom and volumes by 2% on average. Its competing phases and elements may have used one too. Put on one zero, their energies agreed within 0.13 meV per atom in nine of ten, but about one magnetic run in fifty ended in another state."}, "notes": ["A learned potential took the relaxation's first steps, and DFT finished it. No distortion of lower symmetry was looked for, except any that an order of spins or orbitals brings, so the crystal may be unstable against one.", "The hull is built from a list of measured and predicted phases of these elements, in the same method. Most of those were relaxed by a learned potential and then loosely by DFT, which in a few left the potential's cell as it was.", "The states at the Fermi level are averaged over about 0.1 eV.", "A label such as Mn1 counts that element's sites, in the structure's order.", "Ho is calculated as trivalent, with its 4f electrons held in the core, so their moment and levels are left out. Its PAW file is pslibrary's, regenerated with an added f projector that was set by agreement with VASP.", "Holding 4f in the core leaves false steps in formation energy from one lanthanide to the next. The energy above the hull mostly cancels these steps. A frozen 4f shell overstates the lanthanides' contraction. In our r²SCAN tests against measured cells, insulators' volumes were typically 2% too large with Pr or Nd and 1 to 2% too small with Dy to Tm, against 0.5% too large with Y, La or Lu.", "r²SCAN can give a metal moments that are too large, or that the real one lacks, and can choose the wrong order.", "r²SCAN's large moments on Mn made several metals' volumes over 5% too large in our tests."], "caution": "Some of these results are doubtful; see the notes after them.", "structure": {"cell": {"a": 9.043, "c": 5.031}, "sites": [["Ho", "2a", 0, 0, 0], ["Mn", "8h", 0.2463, 0.7463, 0.25], ["Mn", "8i", 0.2235, 0, 0.5275], ["Mn", "8i", 0.3516, 0, 0.036]], "relaxed_in": "r²SCAN", "before_relaxation": {"source": "a measured one from the Crystallography Open Database", "space_group": "I4/mmm", "cell": {"a": 8.57, "c": 4.747}, "sites": [["Ho", "2a", 0, 0, 0], ["Mn", "8f", 0.25, 0.25, 0.25], ["Mn", "8i", 0.36, 0, 0], ["Mn", "8j", 0.28, 0.5, 0]]}}, "values": {"formation_energy_eV_per_atom": -0.028, "energy_above_hull_meV_per_atom": 14, "band_gap_eV": 0.0, "states_at_fermi_level_per_eV_per_atom": 0.35, "unenhanced_sommerfeld_coefficient_mJ_per_K2_per_mol_of_atoms": 0.82, "density_g_per_cm3": 6.65, "volume_Å3_per_atom": 15.82, "magnetic_order_without_4f_moments": "antiferromagnetic", "kind_of_order_is_decided_in_this_method": false, "net_moment_without_4f_moments_μB_per_formula_unit": 0.0, "dimensions_of_bonding": 3, "is_polar": false, "nearest_neighbours_Å": {"Mn–Mn": 2.51, "Ho–Mn": 3.12}, "neighbours": {"Ho": "20 Mn at 3.12 to 3.44 Å", "Mn1": "10 Mn at 2.51 to 2.80 Å and 2 Ho at 3.44 Å [icosahedron]", "Mn2": "10 Mn at 2.51 to 2.87 Å and 2 Ho at 3.12 and 3.34 Å [distorted icosahedron]", "Mn3": "11 Mn at 2.68 to 2.87 Å and 1 Ho at 3.18 Å"}, "lowest_mixture_of_other_formulas": [{"formula": "Mn", "share_of_atoms": 0.628}, {"formula": "Ho6Mn23", "space_group": "Fm-3m", "share_of_atoms": 0.372, "formation_energy_eV_per_atom": -0.113, "structure_is_from": "the Materials Project"}], "energy_above_that_mixture_meV_per_atom": 14}, "measured": ["Measured at an unlisted temperature, in space group I4/mmm: a = 8.570 Å and c = 4.747 Å (Kirchmayr, Zeitschrift für Kristallographie 124, 152, 1967; COD 8104224). The relaxed volume is 18.0% larger. The relaxed crystal is less symmetric than the measured one: its cell's shape differs by strains of up to 0.3%, and its atoms are displaced by up to 0.18 Å."], "notes_on_the_results": {"notes": ["Its volume ends 18% larger than in the measured structure from which it began, which is beyond the usual error.", "The crystal's relaxation began in space group I4/mmm with 13 atoms in the primitive cell, and didn't keep that symmetry.", "The formation energy is relative to hcp Ho (taken without spin, though weak 5d moments would lower it by about 20 meV per atom) and antiferromagnetic δ-Mn (lower in r²SCAN than its usual form).", "Another structure of this formula, one from the Materials Project in space group C2, lies 20 meV per atom above the crystal.", "The magnetic order is undecided, since the runs disagree on how the lowest states rank.", "Against the structure on which the magnetic orders were first compared, the lowest one's relaxation strains the crystal by up to 1.9% and shifts atoms by up to 0.18 Å."]}, "run_times": {"relaxation_and_ground_state": ["The learned potential PET-OMat, first guess at the structure, which DFT may not use (13 atoms): 10 s on 4 vCPUs (Intel Xeon).", "Our DFT code, r²SCAN single point (13 atoms, 81 k-points, spin-polarised): 4.1 min on 4 vCPUs (AMD EPYC).", "Our DFT code, r²SCAN relaxation, 7 runs (spin-polarised): from 19 s (13 atoms, 180 k-points, 5 steps) to 2.0 min (13 atoms, 180 k-points, 8 steps) on 16 vCPUs (AMD EPYC), summing to 6.8 min.", "Our DFT code, r²SCAN single point, 4 runs (13 atoms, 256 k-points, spin-polarised, light settings): 22 to 24 s each on 4 vCPUs (AMD EPYC), summing to 92 s.", "Our DFT code, r²SCAN single point, 51 runs (spin-polarised): from 9 s (13 atoms, 256 k-points, light settings) to 82 s (26 atoms, 250 k-points) on 16 vCPUs (AMD EPYC), summing to 22 min.", "Our DFT code, r²SCAN single point with band energies (26 atoms, 250 k-points, bands at 77 k-points, spin-polarised): 1.8 min on 16 vCPUs (AMD EPYC).", "Together these used 8.7 vCPU-hours."]}}